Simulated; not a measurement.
{"formula": "V3O3(PO4)2", "space_group": "P2_1/c", "property": "electric field gradients and quadrupole couplings", "method": {"name": "r²SCAN+U (U = 1 eV on V)", "program": "dft", "known_error": "In our tests on 74 crystals, none a known magnet or with a U, 83 quadrupole couplings lay typically 10% from the measured ones, but small ones can be far off, and in four salts with nearly degenerate d orbitals Fe's Mössbauer splittings were mostly 1.6 to 3 times too large."}, "notes": ["The gradients are for atoms at rest. Vzz is the tensor's principal value of largest size. A coupling is the size of eQVzz/h, for the isotope's tabulated quadrupole moment Q (Stone, IAEA, INDC(NDS)-0833, 2021). A site's number counts its element's sites in the structure's order.", "The gradients are those of the magnetic state, whose order, uneven filling of the orbitals or slight distortion can give a site a gradient or an asymmetry that the structure's symmetry forbids. Where it makes a site's atoms differ, the largest is given. An NQR line leaves out the hyperfine field of that order, which would split it.", "The remaining notes are on the crystal's structure and ground state.", "r²SCAN+U can choose the wrong magnetic order, or give one to a crystal that really has none.", "A U can give moments to a compound with one d electron that really has none, as it does the metal SrVO₃, and VO₂, whose ions really pair."], "caution": "Some of these results are doubtful; see the notes after them.", "values": {"sites": {"V1": {"Vzz_1e21_V_per_m2": -5.74, "asymmetry": 0.45, "Vzz_axis": "towards a neighbouring O", "isotope": "51V", "quadrupole_coupling_size_MHz": 7.22, "highest_NQR_line_MHz": 1.51}, "V2": {"Vzz_1e21_V_per_m2": 3.86, "asymmetry": 0.91, "Vzz_axis": "towards a neighbouring O", "isotope": "51V", "quadrupole_coupling_size_MHz": 4.85, "highest_NQR_line_MHz": 0.948}, "V3": {"Vzz_1e21_V_per_m2": 5.95, "asymmetry": 0.9, "Vzz_axis": "at 18° to its shortest bond (to O)", "isotope": "51V", "quadrupole_coupling_size_MHz": 7.48, "highest_NQR_line_MHz": 1.46}, "P1": {"Vzz_1e21_V_per_m2": -1.0, "asymmetry": 1.0}, "P2": {"Vzz_1e21_V_per_m2": 0.87, "asymmetry": 0.39}, "O1": {"Vzz_1e21_V_per_m2": 9.31, "asymmetry": 0.37, "isotope": "17O", "quadrupole_coupling_size_MHz": 5.76, "highest_NQR_line_MHz": 1.69}, "O2": {"Vzz_1e21_V_per_m2": 9.4, "asymmetry": 0.12, "isotope": "17O", "quadrupole_coupling_size_MHz": 5.82, "highest_NQR_line_MHz": 1.74}, "O3": {"Vzz_1e21_V_per_m2": 9.59, "asymmetry": 0.14, "isotope": "17O", "quadrupole_coupling_size_MHz": 5.94, "highest_NQR_line_MHz": 1.77}, "O4": {"Vzz_1e21_V_per_m2": 9.47, "asymmetry": 0.09, "isotope": "17O", "quadrupole_coupling_size_MHz": 5.86, "highest_NQR_line_MHz": 1.76}, "O5": {"Vzz_1e21_V_per_m2": 4.03, "asymmetry": 0.42, "isotope": "17O", "quadrupole_coupling_size_MHz": 2.49, "highest_NQR_line_MHz": 0.724}, "O6": {"Vzz_1e21_V_per_m2": 4.37, "asymmetry": 0.26, "isotope": "17O", "quadrupole_coupling_size_MHz": 2.71, "highest_NQR_line_MHz": 0.802}, "O7": {"Vzz_1e21_V_per_m2": -2.29, "asymmetry": 0.93, "isotope": "17O", "quadrupole_coupling_size_MHz": 1.42, "highest_NQR_line_MHz": 0.379}, "O8": {"Vzz_1e21_V_per_m2": 9.55, "asymmetry": 0.1, "isotope": "17O", "quadrupole_coupling_size_MHz": 5.91, "highest_NQR_line_MHz": 1.77}, "O9": {"Vzz_1e21_V_per_m2": 9.52, "asymmetry": 0.21, "isotope": "17O", "quadrupole_coupling_size_MHz": 5.89, "highest_NQR_line_MHz": 1.75}, "O10": {"Vzz_1e21_V_per_m2": 9.61, "asymmetry": 0.08, "isotope": "17O", "quadrupole_coupling_size_MHz": 5.95, "highest_NQR_line_MHz": 1.78}, "O11": {"Vzz_1e21_V_per_m2": 9.59, "asymmetry": 0.06, "isotope": "17O", "quadrupole_coupling_size_MHz": 5.94, "highest_NQR_line_MHz": 1.78}}}, "structure": {"cell": {"a": 11.947, "b": 6.722, "c": 9.965, "beta": 91.72}, "sites": [["V", "4e", 0.1688, 0.1922, 0.2291], ["V", "4e", 0.2493, 0.6711, 0.1331], ["V", "4e", 0.3287, 0.2033, 0.022], ["P", "4e", 0.0844, 0.7113, 0.8772], ["P", "4e", 0.4128, 0.713, 0.3892], ["O", "4e", 0.04, 0.2269, 0.1251], ["O", "4e", 0.088, 0.0024, 0.3306], ["O", "4e", 0.1239, 0.7285, 0.0261], ["O", "4e", 0.1541, 0.6509, 0.2907], ["O", "4e", 0.2475, 0.2444, 0.3791], ["O", "4e", 0.2497, 0.1025, 0.6324], ["O", "4e", 0.2532, 0.0275, 0.1289], ["O", "4e", 0.3397, 0.6544, 0.9753], ["O", "4e", 0.3737, 0.7331, 0.2401], ["O", "4e", 0.4072, 0.0045, 0.9277], ["O", "4e", 0.4652, 0.2124, 0.6013]], "relaxed_in": "r²SCAN+U (U = 1 eV on V)", "starting_structure": "a calculated one from the Alexandria database"}, "ground_state": {"method": "r²SCAN+U", "program": "dft", "energy_above_hull_meV_per_atom": 39, "magnetic_order": "ferromagnetic", "kind_of_order_is_decided_in_this_method": false}, "notes_on_the_results": {"notes": ["By Löwdin's projections, V1's d orbitals hold 3.13 electrons, and dxy + dx²−y² − (dxz + dyz)/2 − dz² is −0.23, with z along the axis of Vzz; V2's d orbitals hold 3.06 electrons, and dxy + dx²−y² − (dxz + dyz)/2 − dz² is +0.57, with z along the axis of Vzz; V3's d orbitals hold 3.14 electrons, and dxy + dx²−y² − (dxz + dyz)/2 − dz² is +0.38, with z along the axis of Vzz. These counts move charge from anions to cations, so they compare only between sites with like neighbours, and to about 0.03 electron. A positive imbalance makes Vzz more positive, but uneven p orbitals, which aren't counted, often outweigh it.", "Where the asymmetry is near 1, Vzz's sign and axis say little.", "The remaining notes are on the crystal's structure and ground state.", "The magnetic order is undecided, since the lowest states are too close to rank with confidence.", "The gap depends on the order: in r²SCAN+U and on the same k-points, another state, with opposed spins and no net moment, has a gap that is 0.06 eV wider.", "The electrons with a U may settle in several states, and this is the lowest that a search found in this cell."]}, "run_times": {"this_property": ["r²SCAN+U single point with electric field gradients (64 atoms, 48 k-points, spin-polarised): 3.2 min on 16 vCPUs (Intel Xeon).", "r²SCAN+U single point (64 atoms, 48 k-points, spin-polarised): 2.4 min on 16 vCPUs (AMD EPYC).", "Together these used 88 vCPU-minutes."]}}